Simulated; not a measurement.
{"material": "amorphous Si₁O₁.₂₂N₀.₅₂ on 4H-SiC", "family": "amorphous insulators on GaN and silicon carbide", "design": {"channel": "4H-SiC", "host": "Si", "guest": "Si", "share": 0.4, "nitrogen": 0.3}, "what": "band alignment of amorphous Si₁O₁.₂₂N₀.₅₂ on 4H-SiC(0001)", "method": "The line-up is the mean of 10 stacks in r²SCAN, and the insulator's edges are the median of 6 vibrating cells in dielectric-dependent PBE0. All were quenched with the learned potential PET-MAD. The channel's edges are HSE06's, with spin–orbit coupling. The code is our DFT code, but for the channel's lattice and spin–orbit shift and the permittivity, which are VASP's. The interfaces are abrupt, with no interlayer. A stack has a gap if r²SCAN gives it over 0.3 eV at its one k-point. The others are averaged in, and the barriers are unsound if they are the majority. The optical permittivity is from r²SCAN in VASP.", "check_against_measurements": {"summary": "Barriers for holes were compared with 18 photoemission values from three groups, mostly of simple oxides on GaN. A change of insulator within one group's values was 0.63 eV off, against 1.03 eV for predicting no change, but among the metal oxides alone it was hardly better than predicting no change. Barriers for electrons failed the same check (1.6 eV off, no better than no change), and oxynitrides, the interface's own dipole and the other properties are unchecked.", "properties": {"barrier for holes": {"bar": "missed, with an error in a change of 0.63 eV, where 0.5 was allowed and predicting no change gives 1.03", "least_change_taken_as_resolved": "0.65 eV"}}, "failed": {"barrier for electrons": "an error in a change of 1.63 eV, against a bar of 0.50 and 1.60 for predicting no change"}}, "known_limit": "Against 12 measured cases on GaN and SiC, ten of this method's conduction edges were within about 0.8 eV, as often high as low. MgO's was about 3 eV too low, and that of an oxide of Al and Ti 1.5 eV too high. So a change in the barrier for electrons between insulators was no better than predicting none.", "caveats": ["By our own rule, a cell is partly crystallised if its cations' strongest Bragg peak is over half a perfect crystal's. Glassy ones have 0.15 to 0.4 of it, and some lie between.", "The hybrid's gaps of these glasses can miss those of real films by about 2 eV either way. Silica's is 9.9 eV against a measured 8.9 (Afanas'ev and Stesmans, 2000), and MgO's barriers on GaN are 2.3 eV for holes and 0.1 for electrons, against a measured 1.2 and 2.8 (Supardan and colleagues, 2019)."], "against_photoemission": "This very pair wasn't compared. In the check's SiO₂ on 4H-SiC, the insulator's conduction edge over the channel's valence edge is 0.13 eV above one group's measured value, and the barrier for holes is 0.88 eV above one group's measured value. Nitrogen moves the valence edge, and this design may miss by another amount.", "percent_of_stacks_with_a_gap": 90.0, "channel_gap_ev": 3.137, "values": {"electron_barrier_ev": 2.461, "hole_barrier_ev": 0.978, "insulator_gap_ev": 6.576, "density_g_cm3": 2.412, "optical_permittivity": 2.592}, "standard_errors_of_sampling": {"electron_barrier_ev": 0.2, "hole_barrier_ev": 0.228, "insulator_gap_ev": 0.314, "density_g_cm3": 0.021, "optical_permittivity": 0.024}, "partly_crystallised_but_counted_with_the_rest": {"stacks": "0 of 10", "cells_of_the_glass": "0 of 6"}, "definitions": "The barrier for holes is the channel's valence edge less the insulator's, and that for electrons is the insulator's conduction edge less the channel's. By our own rule, the glass's valence edge passes over one filled level for every 20 anions, which in oxides usually puts it 0.2 to 0.7 eV under the highest, and with nitrogen can put it further. Its conduction edge passes over up to as many empty levels that are spread over fewer than ten atoms.", "run_times": ["r²SCAN and HSE06 on the channel's crystal in our DFT code (8 atoms): 8 s on 16 vCPUs (Intel Xeon).", "melt, quench and vibrations of the glass with PET-MAD, 6 runs (118 atoms): 2,823 to 2,901 s each on 4 vCPUs (AMD EPYC).", "r²SCAN relaxation of the glass in our DFT code, 6 runs (118 atoms): 81 to 374 s each on 16 vCPUs (AMD EPYC, Intel Xeon).", "levels of the glass in our DFT code, once with HSE06 and twice with dielectric-dependent PBE0, 6 runs (118 atoms): 159 to 203 s each on 16 vCPUs (AMD EPYC).", "melt and quench of the insulator on the channel with PET-MAD, 10 runs (291 atoms): 828 to 2,012 s each on 16 vCPUs (AMD EPYC, Intel Xeon).", "r²SCAN relaxation of the stack in our DFT code, 10 runs (387 atoms): 128 to 334 s each on 16 vCPUs (AMD EPYC, Intel Xeon)."]}